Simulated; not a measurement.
{"formula": "MgAuSb", "space_group": "F-43m", "property": "orbital make-up of the electronic states", "method": {"name": "r²SCAN, with Löwdin's projections of the states", "program": "our DFT code", "known_error": "In our tests on 61 crystals, our DFT code and VASP agreed within 0.05 eV on a centre and 1 point on a share nine times in ten, but another choice of orbitals often changes a share by 10 to 60% of itself, and typically moves a centre by 0.1 eV, or by 0.3 for an early metal's d and 0.7 for a metal's p."}, "notes": ["Our DFT code projects the states on free atoms' orbitals, made orthogonal by Löwdin's method, and our own script averages over energy, so counts and shares are approximate.", "A shell's centre is the mean energy of the middle 80% of its filled states, over all its element's atoms, and its marks are the means around their 10% and 90% points. Its count includes its share of the bonds, so a formally empty shell has one too.", "Energies are from the Fermi level, and states are counted down to −12 eV, or −17 for Sb 5s and Sb 5p. A shell may have gaps between its marks, so its centre is a mean and needn't be a level. Weight in a distant band can pull a mark far out, and the centre too.", "Densities of states are of both spins, and are converged to about 5%, except beside narrow peaks and in dips. Those at the Fermi level are averaged over about 0.1 eV, so beside a steep edge they take in its tail.", "These states are calculated without spin–orbit coupling, which would split Au 5d and Sb 5p."], "caution": "Some of these results are doubtful; see the notes after them.", "values": {"filled_shells": {"Au 5d": {"electrons_per_atom": 9.7, "centre_eV": -6.2, "lower_mark_eV": -7.0, "upper_mark_eV": -4.8}, "Sb 5s": {"electrons_per_atom": 1.8, "centre_eV": -10.46, "lower_mark_eV": -11.8, "upper_mark_eV": -4.4}, "Sb 5p": {"electrons_per_atom": 4.2, "centre_eV": -4.08, "lower_mark_eV": -7.3, "upper_mark_eV": -1.5}}, "states_at_the_fermi_level_per_eV_per_atom": 0.13, "mean_states_per_eV_per_atom_in_ranges_from_the_fermi_level": {"−1.5 to 0 eV": 0.13, "−0.3 to 0 eV": 0.07, "0 to 0.3 eV": 0.18, "0 to 1.5 eV": 0.42}, "shares_at_the_fermi_level_percent": {"Sb 5p": 27, "Au 5d": 11, "Sb 5s": 9, "the rest": 52}, "states_at_the_fermi_level_per_eV_per_atom_of_its_element": {"Au 5d": 0.043, "Sb 5s": 0.037, "Sb 5p": 0.11}}, "structure": {"cell": {"a": 6.478}, "sites": [["Mg", "4a", 0, 0, 0], ["Au", "4c", 0.25, 0.25, 0.25], ["Sb", "4b", 0.5, 0.5, 0.5]], "relaxed_in": "r²SCAN", "starting_structure": "a calculated one, made by putting other elements into a structure from the Materials Project or the Crystallography Open Database and relaxing it with the learned potential PET-OMat"}, "ground_state": {"method": "r²SCAN", "program": "our DFT code", "energy_above_hull_meV_per_atom": 0, "magnetic_order": "none"}, "notes_on_the_results": {"notes": ["Within 1.5 eV of the Fermi level the density of states, per eV and atom and averaged over about 0.1 eV, is highest (0.73) at +0.95 eV. Within 1.5 eV of the Fermi level it is lowest (0.059) at −0.20 eV.", "The rest of the states lies in shells that aren't named, such as most elements' outer s, or in no orbital, as between the atoms. At the Fermi level it is so large that the named shells are a poor description. Most metals' empty p shells aren't projected on, so their neighbours' counts and shares take in part of that weight."]}, "run_times": {"this_property": ["Our DFT code, r²SCAN single point with density of states (3 atoms, 10×10×10 k-mesh, 18×18×18 k-mesh for the density of states): 18 s on 4 vCPUs (AMD EPYC)."]}}